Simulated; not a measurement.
{"formula": "ZnSnO3", "space_group": "R3c", "property": "vacancy", "of": {"defect": "Zn vacancy", "charge": 0}, "method": {"name": "r²SCAN supercell, relaxed in a fixed cell", "program": "our DFT code", "known_error": "In 25 pure metals the vacancy's energy was 0.3 eV from the measured one on average and up to 1.1 eV off, and five vacancies other than O's in compounds with a gap were 0.2 to 1.1 eV too low; no alloy or metallic compound was checked, and of magnetic compounds only two oxides, whose O vacancies were 0.3 and 0.9 eV too high."}, "notes": ["It is in a supercell of 80 atoms that repeats every 10.5 Å.", "In the compound the chemical potential of Zn is at most its element's, and wherever it is lower, the vacancy costs less by as much.", "Only the neutral defect was calculated, though in a crystal with a gap a charged one may cost less.", "The values leave out spin–orbit coupling.", "The remaining notes are on the crystal's structure and ground state.", "The gap of an oxide of Zn, Cd, In or tetravalent Sn in r²SCAN is often half the real one."], "caution": "Some of these results are doubtful; see the notes after them.", "structure": {"cell": {"a": 5.27, "c": 14.02}, "sites": [["Zn", "6a", 0, 0, 0], ["Sn", "6a", 0, 0, 0.2179], ["O", "18b", 0.0358, 0.3569, 0.2876]], "relaxed_in": "r²SCAN", "starting_structure": "a calculated one from the Materials Project"}, "values": {"formation_energy_with_its_atom_put_in_its_element_eV": 6.44, "the_same_with_no_atom_moved_eV": 7.11, "element_as": "hcp Zn (space group P6_3/mmc)", "change_of_net_moment_muB": 2.0}, "ground_state": {"method": "r²SCAN", "program": "our DFT code", "energy_above_hull_meV_per_atom": 32, "magnetic_order": "none"}, "notes_on_the_results": {"notes": ["Relaxing moves the nearest atoms: 6 O by 0.13 Å outwards on average.", "The crystal's gap in r²SCAN is 2.00 eV, and the vacancy leaves 2.0 empty states about 0.1 eV above the valence band.", "Many real oxides, nitrides and halides trap a hole on one or two anions beside a cation's vacancy, and a functional without exact exchange tends to spread it. So such a vacancy's empty levels may lie much deeper in the gap, and nothing here shows that it is a shallow acceptor.", "A learned potential (PET-OMat) gave DFT its first guess, and found no other low minimum by pushing the atoms around this vacancy. Four further starting structures for DFT had a new bond between two of the vacancy's anions. Those gave no clearly lower form. Also relaxed: the same site from a starting structure with bonded anions, 0.27 eV higher (its largest move is O's 0.88 Å and its shortest new contact is O–O at 1.50 Å); the same site from a starting structure with bonded anions, 1.32 eV higher (its largest move is O's 1.36 Å, its shortest new contact is O–O at 1.50 Å and its highest filled level lies about 0.6 eV above the valence band); the same site from a starting structure with bonded anions, 1.51 eV higher (its largest move is O's 0.91 Å and its shortest new contact is O–O at 1.54 Å).", "The remaining notes are on the crystal's structure and ground state.", "Only estimates put some other structures of this formula higher, so one may still be lower. They rest partly on a stored DFT result in VASP's r²SCAN+rVV10, shifted by a fit to the scale of our DFT code's r²SCAN, and partly on a structure that a learned potential relaxed, and DFT didn't."]}, "run_times": {"this_property": ["The learned potential PET-OMat, relaxations of a supercell with a vacancy (79 atoms, 1 defect position): 35 s on 16 vCPUs (Intel Xeon).", "Our DFT code, r²SCAN relaxation in a fixed cell, 3 runs (9 k-points): from 54 s (79 atoms, 5 steps) to 2.5 min (79 atoms, spin-polarised, 6 steps) on 4 vCPUs (Intel Xeon), summing to 4.9 min.", "Our DFT code, r²SCAN relaxation in a fixed cell, 5 runs (79 atoms, 9 k-points): from 48 s (10 steps) to 99 s (spin-polarised, 6 steps) on 16 vCPUs (AMD EPYC), summing to 5.2 min.", "Our DFT code, r²SCAN single point, 5 runs: from 4 s (10 atoms, 72 k-points) to 2.9 min (79 atoms, 9 k-points, spin-polarised) on 4 vCPUs, summing to 6.7 min.", "Our DFT code, r²SCAN single point, 3 runs (79 atoms, spin-polarised): from 4 s (16 k-points) to 5 s (9 k-points) on one H100 GPU, summing to 13 s.", "Our DFT code, r²SCAN single point, 10 runs (79 atoms, 9 k-points, spin-polarised): 46 to 75 s each on 16 vCPUs (AMD EPYC), summing to 9.7 min.", "Together these used 4.9 vCPU-hours and 13 s of an H100.", "Its runs, timed or not, include those on the perfect crystal, but not any shared ones behind its element's energy."]}}